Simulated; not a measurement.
{"material": "amorphous Ta₀.₆Ge₀.₄O₂.₃ on 4H-SiC", "family": "amorphous insulators on GaN and silicon carbide", "design": {"channel": "4H-SiC", "host": "Ta", "guest": "Ge", "share": 0.4, "nitrogen": 0}, "what": "one periodic stack of amorphous Ta₀.₆Ge₀.₄O₂.₃ and 4H-SiC(0001), with two interfaces", "formula": "Ta18C120Ge12H24O81Si120", "method": "Quenched from the melt with the learned potential PET-MAD, and partly relaxed in r²SCAN with the channel's inner planes held. The barriers use this stack's line-up, HSE06 edges for the channel, and dielectric-dependent PBE0 edges for the vibrating glass. The channel is two mirrored halves, whose backs are capped with hydrogen and face each other across a gap.", "check_against_measurements": {"summary": "Barriers for holes were compared with 18 photoemission values from three groups, mostly of simple oxides on GaN. A change of insulator within one group's values was 0.63 eV off, against 1.03 eV for predicting no change, but among the metal oxides alone it was hardly better than predicting no change. Barriers for electrons failed the same check (1.6 eV off, no better than no change), and oxynitrides, the interface's own dipole and the other properties are unchecked.", "properties": {"barrier for holes": {"bar": "missed, with an error in a change of 0.63 eV, where 0.5 was allowed and predicting no change gives 1.03", "least_change_taken_as_resolved": "0.65 eV"}}, "failed": {"barrier for electrons": "an error in a change of 1.63 eV, against a bar of 0.50 and 1.60 for predicting no change"}}, "known_limit": "Against 12 measured cases on GaN and SiC, ten of this method's conduction edges were within about 0.8 eV, as often high as low. MgO's was about 3 eV too low, and that of an oxide of Al and Ti 1.5 eV too high. So a change in the barrier for electrons between insulators was no better than predicting none.", "caveats": ["By our own rule, a cell is partly crystallised if its cations' strongest Bragg peak is over half a perfect crystal's. Glassy ones have 0.15 to 0.4 of it, and some lie between.", "The hybrid's gaps of these glasses can miss those of real films by about 2 eV either way. Silica's is 9.9 eV against a measured 8.9 (Afanas'ev and Stesmans, 2000), and MgO's barriers on GaN are 2.3 eV for holes and 0.1 for electrons, against a measured 1.2 and 2.8 (Supardan and colleagues, 2019)."], "quench_ps": 13.8, "partly_crystallised": false, "strongest_bragg_peak_of_the_cations": 0.27, "barriers_ev": {"electrons": 0.166, "holes": 2.955}, "r2scan_gap_at_one_k_point_ev": 1.435, "largest_force_left_ev_angstrom": 0.136, "structure_from_learned_potential": {"lattice_angstrom": [[9.228, 5.328, 0.0], [-9.228, 5.328, 0.0], [0.0, 0.0, 46.288]], "sites_fractional": [["Si", 0.001, 0.5039, 0.5907], ["Si", 0.1609, 0.8315, 0.5911], ["Si", 0.9925, 0.9973, 0.592], ["Si", 0.1677, 0.3389, 0.5923], ["Si", 0.3292, 0.6716, 0.5895], ["Si", 0.3308, 0.1678, 0.5932], ["Si", 0.4959, 0.5057, 0.5927], ["Si", 0.6644, 0.8344, 0.5911], ["Si", 0.4984, 0.0006, 0.5912], ["Si", 0.6662, 0.3301, 0.5935], ["Si", 0.8341, 0.6697, 0.5934], ["Si", 0.8312, 0.1649, 0.5916], ["C", 0.1633, 0.669, 0.5762], ["C", 0.3305, 0.0011, 0.5791], ["C", 0.1636, 0.1672, 0.5799], ["C", 0.3314, 0.5032, 0.5775], ["C", 0.4992, 0.8354, 0.5776], ["C", 0.4992, 0.3357, 0.5805], ["C", 0.6662, 0.6671, 0.5792], ["C", 0.8311, 0.0007, 0.5775], ["C", 0.6661, 0.167, 0.578], ["C", 0.8303, 0.5003, 0.5797], ["C", 0.9968, 0.8345, 0.578], ["C", 0.9983, 0.3335, 0.579], ["Si", 0.1659, 0.6671, 0.5367], ["Si", 0.3327, 0.0004, 0.538], ["Si", 0.1661, 0.1665, 0.5383], ["Si", 0.333, 0.5003, 0.5373], ["Si", 0.5002, 0.8339, 0.5372], ["Si", 0.5, 0.3338, 0.5386], ["Si", 0.6667, 0.6665, 0.5381], ["Si", 0.833, 0.0001, 0.5373], ["Si", 0.6668, 0.1669, 0.5376], ["Si", 0.8323, 0.5001, 0.5382], ["Si", 0.9991, 0.8334, 0.5376], ["Si", 0.9998, 0.3332, 0.5378], ["C", 0.1667, 0.5, 0.5242], ["C", 0.3333, 0.8333, 0.5242], ["C", 0.1667, 1.0, 0.5242], ["C", 0.3333, 0.3333, 0.5242], ["C", 0.5, 0.6667, 0.5242], ["C", 0.5, 0.1667, 0.5242], ["C", 0.6667, 0.5, 0.5242], ["C", 0.8333, 0.8333, 0.5242], ["C", 0.6667, 1.0, 0.5242], ["C", 0.8333, 0.3333, 0.5242], ["C", 0.0, 0.6667, 0.5242], ["C", 0.0, 0.1667, 0.5242], ["Si", 0.1667, 0.5, 0.4833], ["Si", 0.3333, 0.8333, 0.4833], ["Si", 0.1667, 1.0, 0.4833], ["Si", 0.3333, 0.3333, 0.4833], ["Si", 0.5, 0.6667, 0.4833], ["Si", 0.5, 0.1667, 0.4833], ["Si", 0.6667, 0.5, 0.4833], ["Si", 0.8333, 0.8333, 0.4833], ["Si", 0.6667, 1.0, 0.4833], ["Si", 0.8333, 0.3333, 0.4833], ["Si", 0.0, 0.6667, 0.4833], ["Si", 0.0, 0.1667, 0.4833], ["C", 0.1667, 0.6667, 0.4696], ["C", 0.3333, 0.0, 0.4696], ["C", 0.1667, 0.1667, 0.4696], ["C", 0.3333, 0.5, 0.4696], ["C", 0.5, 0.8333, 0.4696], ["C", 0.5, 0.3333, 0.4696], ["C", 0.6667, 0.6667, 0.4696], ["C", 0.8333, 0.0, 0.4696], ["C", 0.6667, 0.1667, 0.4696], ["C", 0.8333, 0.5, 0.4696], ["C", 0.0, 0.8333, 0.4696], ["C", 0.0, 0.3333, 0.4696], ["Si", 0.1667, 0.6667, 0.4288], ["Si", 0.3333, 0.0, 0.4288], ["Si", 0.1667, 0.1667, 0.4288], ["Si", 0.3333, 0.5, 0.4288], ["Si", 0.5, 0.8333, 0.4288], ["Si", 0.5, 0.3333, 0.4288], ["Si", 0.6667, 0.6667, 0.4288], ["Si", 0.8333, 0.0, 0.4288], ["Si", 0.6667, 0.1667, 0.4288], ["Si", 0.8333, 0.5, 0.4288], ["Si", 0.0, 0.8333, 0.4288], ["Si", 0.0, 0.3333, 0.4288], ["C", 1.0, 0.5, 0.4154], ["C", 0.1667, 0.8333, 0.4154], ["C", 0.0, 0.0, 0.4154], ["C", 0.1667, 0.3333, 0.4154], ["C", 0.3333, 0.6667, 0.4154], ["C", 0.3333, 0.1667, 0.4154], ["C", 0.5, 0.5, 0.4154], ["C", 0.6667, 0.8333, 0.4154], ["C", 0.5, 1.0, 0.4154], ["C", 0.6667, 0.3333, 0.4154], ["C", 0.8333, 0.6667, 0.4154], ["C", 0.8333, 0.1667, 0.4154], ["Si", 1.0, 0.5, 0.3745], ["Si", 0.1667, 0.8333, 0.3745], ["Si", 0.0, 0.0, 0.3745], ["Si", 0.1667, 0.3333, 0.3745], ["Si", 0.3333, 0.6667, 0.3745], ["Si", 0.3333, 0.1667, 0.3745], ["Si", 0.5, 0.5, 0.3745], ["Si", 0.6667, 0.8333, 0.3745], ["Si", 0.5, 1.0, 0.3745], ["Si", 0.6667, 0.3333, 0.3745], ["Si", 0.8333, 0.6667, 0.3745], ["Si", 0.8333, 0.1667, 0.3745], ["C", 0.1667, 0.6667, 0.3608], ["C", 0.3333, 0.0, 0.3608], ["C", 0.1667, 0.1667, 0.3608], ["C", 0.3333, 0.5, 0.3608], ["C", 0.5, 0.8333, 0.3608], ["C", 0.5, 0.3333, 0.3608], ["C", 0.6667, 0.6667, 0.3608], ["C", 0.8333, 0.0, 0.3608], ["C", 0.6667, 0.1667, 0.3608], ["C", 0.8333, 0.5, 0.3608], ["C", 0.0, 0.8333, 0.3608], ["C", 0.0, 0.3333, 0.3608], ["H", 0.1667, 0.6667, 0.3377], ["H", 0.3333, 0.0, 0.3377], ["H", 0.1667, 0.1667, 0.3377], ["H", 0.3333, 0.5, 0.3377], ["H", 0.5, 0.8333, 0.3377], ["H", 0.5, 0.3333, 0.3377], ["H", 0.6667, 0.6667, 0.3377], ["H", 0.8333, 0.0, 0.3377], ["H", 0.6667, 0.1667, 0.3377], ["H", 0.8333, 0.5, 0.3377], ["H", 0.0, 0.8333, 0.3377], ["H", 0.0, 0.3333, 0.3377], ["Si", 0.0024, 0.4964, 0.997], ["Si", 0.1666, 0.8326, 0.0001], ["Si", 0.0027, 0.0039, 0.0022], ["Si", 0.1631, 0.3336, 0.9996], ["Si", 0.3327, 0.67, 0.9995], ["Si", 0.331, 0.1695, 0.001], ["Si", 0.5012, 0.5106, 0.9997], ["Si", 0.6684, 0.8386, 0.0007], ["Si", 0.4995, 0.0026, 0.9995], ["Si", 0.6633, 0.3328, 0.9981], ["Si", 0.8357, 0.6798, 0.9964], ["Si", 0.8332, 0.1706, 0.0009], ["C", 0.1653, 0.6655, 0.0131], ["C", 0.3329, 0.0022, 0.0136], ["C", 0.1683, 0.1713, 0.0144], ["C", 0.3307, 0.5022, 0.013], ["C", 0.4995, 0.8362, 0.0134], ["C", 0.4998, 0.3386, 0.0125], ["C", 0.6696, 0.6721, 0.0138], ["C", 0.8339, 0.0034, 0.0143], ["C", 0.6647, 0.1688, 0.0135], ["C", 0.8336, 0.5041, 0.0093], ["C", 0.002, 0.8352, 0.0138], ["C", 0.9997, 0.3344, 0.0145], ["Si", 0.166, 0.6657, 0.0539], ["Si", 0.3332, 0.0002, 0.0543], ["Si", 0.1671, 0.1678, 0.0547], ["Si", 0.3325, 0.5004, 0.054], ["Si", 0.4998, 0.8338, 0.0542], ["Si", 0.5004, 0.3346, 0.0538], ["Si", 0.6677, 0.6675, 0.0541], ["Si", 0.8332, 0.0005, 0.0547], ["Si", 0.6663, 0.1672, 0.0542], ["Si", 0.8335, 0.5011, 0.0525], ["Si", 0.9999, 0.8327, 0.0542], ["Si", 0.0002, 0.334, 0.0544], ["C", 0.1667, 0.5, 0.0679], ["C", 0.3333, 0.8333, 0.0679], ["C", 0.1667, 1.0, 0.0679], ["C", 0.3333, 0.3333, 0.0679], ["C", 0.5, 0.6667, 0.0679], ["C", 0.5, 0.1667, 0.0679], ["C", 0.6667, 0.5, 0.0679], ["C", 0.8333, 0.8333, 0.0679], ["C", 0.6667, 1.0, 0.0679], ["C", 0.8333, 0.3333, 0.0679], ["C", 0.0, 0.6667, 0.0679], ["C", 0.0, 0.1667, 0.0679], ["Si", 0.1667, 0.5, 0.1088], ["Si", 0.3333, 0.8333, 0.1088], ["Si", 0.1667, 1.0, 0.1088], ["Si", 0.3333, 0.3333, 0.1088], ["Si", 0.5, 0.6667, 0.1088], ["Si", 0.5, 0.1667, 0.1088], ["Si", 0.6667, 0.5, 0.1088], ["Si", 0.8333, 0.8333, 0.1088], ["Si", 0.6667, 1.0, 0.1088], ["Si", 0.8333, 0.3333, 0.1088], ["Si", 0.0, 0.6667, 0.1088], ["Si", 0.0, 0.1667, 0.1088], ["C", 0.1667, 0.6667, 0.1224], ["C", 0.3333, 0.0, 0.1224], ["C", 0.1667, 0.1667, 0.1224], ["C", 0.3333, 0.5, 0.1224], ["C", 0.5, 0.8333, 0.1224], ["C", 0.5, 0.3333, 0.1224], ["C", 0.6667, 0.6667, 0.1224], ["C", 0.8333, 0.0, 0.1224], ["C", 0.6667, 0.1667, 0.1224], ["C", 0.8333, 0.5, 0.1224], ["C", 0.0, 0.8333, 0.1224], ["C", 0.0, 0.3333, 0.1224], ["Si", 0.1667, 0.6667, 0.1632], ["Si", 0.3333, 0.0, 0.1632], ["Si", 0.1667, 0.1667, 0.1632], ["Si", 0.3333, 0.5, 0.1632], ["Si", 0.5, 0.8333, 0.1632], ["Si", 0.5, 0.3333, 0.1632], ["Si", 0.6667, 0.6667, 0.1632], ["Si", 0.8333, 0.0, 0.1632], ["Si", 0.6667, 0.1667, 0.1632], ["Si", 0.8333, 0.5, 0.1632], ["Si", 0.0, 0.8333, 0.1632], ["Si", 0.0, 0.3333, 0.1632], ["C", 1.0, 0.5, 0.1767], ["C", 0.1667, 0.8333, 0.1767], ["C", 0.0, 0.0, 0.1767], ["C", 0.1667, 0.3333, 0.1767], ["C", 0.3333, 0.6667, 0.1767], ["C", 0.3333, 0.1667, 0.1767], ["C", 0.5, 0.5, 0.1767], ["C", 0.6667, 0.8333, 0.1767], ["C", 0.5, 1.0, 0.1767], ["C", 0.6667, 0.3333, 0.1767], ["C", 0.8333, 0.6667, 0.1767], ["C", 0.8333, 0.1667, 0.1767], ["Si", 1.0, 0.5, 0.2176], ["Si", 0.1667, 0.8333, 0.2176], ["Si", 0.0, 0.0, 0.2176], ["Si", 0.1667, 0.3333, 0.2176], ["Si", 0.3333, 0.6667, 0.2176], ["Si", 0.3333, 0.1667, 0.2176], ["Si", 0.5, 0.5, 0.2176], ["Si", 0.6667, 0.8333, 0.2176], ["Si", 0.5, 1.0, 0.2176], ["Si", 0.6667, 0.3333, 0.2176], ["Si", 0.8333, 0.6667, 0.2176], ["Si", 0.8333, 0.1667, 0.2176], ["C", 0.1667, 0.6667, 0.2312], ["C", 0.3333, 0.0, 0.2312], ["C", 0.1667, 0.1667, 0.2312], ["C", 0.3333, 0.5, 0.2312], ["C", 0.5, 0.8333, 0.2312], ["C", 0.5, 0.3333, 0.2312], ["C", 0.6667, 0.6667, 0.2312], ["C", 0.8333, 0.0, 0.2312], ["C", 0.6667, 0.1667, 0.2312], ["C", 0.8333, 0.5, 0.2312], ["C", 0.0, 0.8333, 0.2312], ["C", 0.0, 0.3333, 0.2312], ["H", 0.1667, 0.6667, 0.2543], ["H", 0.3333, 0.0, 0.2543], ["H", 0.1667, 0.1667, 0.2543], ["H", 0.3333, 0.5, 0.2543], ["H", 0.5, 0.8333, 0.2543], ["H", 0.5, 0.3333, 0.2543], ["H", 0.6667, 0.6667, 0.2543], ["H", 0.8333, 0.0, 0.2543], ["H", 0.6667, 0.1667, 0.2543], ["H", 0.8333, 0.5, 0.2543], ["H", 0.0, 0.8333, 0.2543], ["H", 0.0, 0.3333, 0.2543], ["O", 0.3308, 0.1664, 0.9647], ["O", 0.9022, 0.3752, 0.9129], ["O", 0.6678, 0.3036, 0.6286], ["O", 0.3528, 0.3617, 0.6743], ["Ta", 0.466, 0.1565, 0.9412], ["O", 0.4834, 0.5226, 0.6277], ["O", 0.1612, 0.9265, 0.7792], ["O", 0.8797, 0.1067, 0.7894], ["Ta", 0.5564, 0.4518, 0.8868], ["Ta", 0.9854, 0.8182, 0.658], ["Ta", 0.9914, 0.2923, 0.9385], ["O", 0.0181, 0.9439, 0.7347], ["O", 0.7264, 0.6903, 0.7463], ["Ge", 0.7039, 0.3076, 0.842], ["Ta", 0.7535, 0.0523, 0.757], ["O", 0.6003, 0.3847, 0.8504], ["O", 0.108, 0.4238, 0.7886], ["O", 0.7424, 0.2737, 0.6876], ["O", 0.2651, 0.9656, 0.8567], ["O", 0.6697, 0.1683, 0.7501], ["O", 0.4384, 0.11, 0.8072], ["O", 0.6715, 0.8459, 0.9653], ["O", 0.7198, 0.2935, 0.8045], ["O", 0.774, 0.6289, 0.8081], ["Ge", 0.2009, 0.0654, 0.7525], ["O", 0.1491, 0.1335, 0.8783], ["O", 0.7559, 0.5219, 0.9027], ["O", 0.6987, 0.7925, 0.9161], ["O", 0.0191, 0.5202, 0.6254], ["O", 0.1797, 0.4975, 0.8508], ["O", 0.6305, 0.3001, 0.9629], ["O", 0.4252, 0.8567, 0.832], ["Ta", 0.925, 0.5324, 0.8915], ["O", 0.8231, 0.1473, 0.6276], ["O", 0.7364, 0.9285, 0.7265], ["O", 0.9438, 0.1979, 0.7357], ["O", 0.505, 0.0115, 0.6263], ["O", 0.5042, 0.5445, 0.9656], ["O", 0.1461, 0.319, 0.9643], ["Ta", 0.8427, 0.8278, 0.7177], ["O", 0.1238, 0.7681, 0.6755], ["O", 0.1297, 0.0122, 0.6702], ["Ge", 0.1111, 0.7458, 0.7784], ["Ge", 0.5272, 0.808, 0.81], ["O", 0.3431, 0.9779, 0.9184], ["O", 0.33, 0.1731, 0.6292], ["O", 0.4982, 0.2717, 0.9081], ["O", 0.8528, 0.9024, 0.6754], ["O", 0.8772, 0.4223, 0.8562], ["O", 0.3163, 0.6823, 0.6239], ["O", 0.6657, 0.8387, 0.6261], ["O", 0.6816, 0.8171, 0.8231], ["O", 0.9193, 0.0923, 0.9242], ["O", 0.1755, 0.8204, 0.965], ["Ta", 0.522, 0.689, 0.9368], ["O", 0.217, 0.6943, 0.7567], ["O", 0.2322, 0.1747, 0.7168], ["O", 0.161, 0.1974, 0.7685], ["Ta", 0.7955, 0.7416, 0.8411], ["O", 0.0068, 0.0083, 0.9676], ["Ge", 0.062, 0.2304, 0.7953], ["Ta", 0.5622, 0.2216, 0.776], ["O", 0.837, 0.1834, 0.966], ["O", 0.68, 0.0157, 0.6702], ["O", 0.0492, 0.2663, 0.6873], ["O", 0.9409, 0.6422, 0.7628], ["O", 0.3907, 0.1366, 0.7525], ["O", 0.4185, 0.7622, 0.9147], ["Ta", 0.8772, 0.9012, 0.937], ["O", 0.4741, 0.5299, 0.9123], ["O", 0.1255, 0.6785, 0.8123], ["O", 0.1432, 0.8153, 0.6262], ["O", 0.9631, 0.977, 0.6274], ["O", 0.3456, 0.6876, 0.9636], ["Ta", 0.0867, 0.9374, 0.8726], ["O", 0.6204, 0.4148, 0.7654], ["O", 0.9666, 0.4488, 0.736], ["O", 0.2278, 0.4404, 0.733], ["Ge", 0.2111, 0.5758, 0.8178], ["O", 0.3819, 0.632, 0.8016], ["Ta", 0.1612, 0.6443, 0.6528], ["O", 0.1334, 0.358, 0.9047], ["Ge", 0.7631, 0.5904, 0.7716], ["O", 0.954, 0.9378, 0.8449], ["O", 0.8767, 0.7077, 0.6921], ["O", 0.4585, 0.127, 0.6772], ["Ge", 0.3297, 0.4753, 0.6497], ["O", 0.602, 0.1285, 0.8561], ["Ge", 0.1341, 0.5073, 0.7523], ["Ta", 0.927, 0.3416, 0.7011], ["O", 0.8425, 0.7233, 0.9623], ["O", 0.6562, 0.6451, 0.8677], ["Ge", 0.4312, 0.0209, 0.8399], ["O", 0.1141, 0.678, 0.9076], ["O", 0.0062, 0.8867, 0.9102], ["O", 0.9483, 0.7163, 0.8629], ["O", 0.3777, 0.3985, 0.8644], ["Ge", 0.1251, 0.2563, 0.7213], ["Ta", 0.2715, 0.7892, 0.9329], ["Ta", 0.1849, 0.3257, 0.8684], ["O", 0.181, 0.3555, 0.6275], ["Ge", 0.7951, 0.9801, 0.6475], ["O", 0.59, 0.9152, 0.7784], ["Ta", 0.3111, 0.1698, 0.6697], ["Ta", 0.6223, 0.1456, 0.656], ["O", 0.4891, 0.0068, 0.9638], ["O", 0.2842, 0.5792, 0.6717], ["O", 0.8533, 0.6867, 0.6289], ["O", 0.1058, 0.2361, 0.8302], ["O", 0.0142, 0.497, 0.678], ["O", 0.0169, 0.4745, 0.9627]]}, "structure_after_r2scan": {"lattice_angstrom": [[9.228, 5.328, 0.0], [-9.228, 5.328, 0.0], [0.0, 0.0, 46.288]], "sites_fractional": [["Si", 0.0021, 0.5027, 0.5909], ["Si", 0.162, 0.8328, 0.5913], ["Si", 0.9951, 0.0013, 0.5921], ["Si", 0.1704, 0.3379, 0.5926], ["Si", 0.3304, 0.6695, 0.5906], ["Si", 0.3316, 0.1638, 0.5927], ["Si", 0.499, 0.5024, 0.5925], ["Si", 0.6675, 0.8358, 0.5926], ["Si", 0.5008, 0.9992, 0.5916], ["Si", 0.667, 0.3307, 0.5923], ["Si", 0.8357, 0.6693, 0.593], ["Si", 0.831, 0.1681, 0.5907], ["C", 0.1651, 0.6691, 0.577], ["C", 0.3327, 0.9992, 0.579], ["C", 0.1662, 0.1675, 0.5799], ["C", 0.3341, 0.5025, 0.5781], ["C", 0.5008, 0.8334, 0.5786], ["C", 0.4994, 0.3334, 0.5801], ["C", 0.6675, 0.6677, 0.5798], ["C", 0.8317, 0.0017, 0.578], ["C", 0.6652, 0.167, 0.5773], ["C", 0.8322, 0.5002, 0.5794], ["C", 0.9975, 0.8361, 0.5781], ["C", 0.0016, 0.3342, 0.5789], ["Si", 0.1663, 0.6672, 0.5371], ["Si", 0.3332, 0.9998, 0.5379], ["Si", 0.1664, 0.1666, 0.5381], ["Si", 0.3334, 0.5003, 0.5376], ["Si", 0.5004, 0.8334, 0.5377], ["Si", 0.4999, 0.3331, 0.5382], ["Si", 0.6669, 0.6669, 0.5382], ["Si", 0.8329, 0.9999, 0.5375], ["Si", 0.6662, 0.1667, 0.5372], ["Si", 0.8329, 0.5, 0.538], ["Si", 0.9991, 0.8337, 0.5376], ["Si", 0.0006, 0.3333, 0.5378], ["C", 0.1667, 0.5, 0.5242], ["C", 0.3333, 0.8333, 0.5242], ["C", 0.1667, 1.0, 0.5242], ["C", 0.3333, 0.3333, 0.5242], ["C", 0.5, 0.6667, 0.5242], ["C", 0.5, 0.1667, 0.5242], ["C", 0.6667, 0.5, 0.5242], ["C", 0.8333, 0.8333, 0.5242], ["C", 0.6667, 1.0, 0.5242], ["C", 0.8333, 0.3333, 0.5242], ["C", 0.0, 0.6667, 0.5242], ["C", 0.0, 0.1667, 0.5242], ["Si", 0.1667, 0.5, 0.4833], ["Si", 0.3333, 0.8333, 0.4833], ["Si", 0.1667, 1.0, 0.4833], ["Si", 0.3333, 0.3333, 0.4833], ["Si", 0.5, 0.6667, 0.4833], ["Si", 0.5, 0.1667, 0.4833], ["Si", 0.6667, 0.5, 0.4833], ["Si", 0.8333, 0.8333, 0.4833], ["Si", 0.6667, 1.0, 0.4833], ["Si", 0.8333, 0.3333, 0.4833], ["Si", 0.0, 0.6667, 0.4833], ["Si", 0.0, 0.1667, 0.4833], ["C", 0.1667, 0.6667, 0.4696], ["C", 0.3333, 0.0, 0.4696], ["C", 0.1667, 0.1667, 0.4696], ["C", 0.3333, 0.5, 0.4696], ["C", 0.5, 0.8333, 0.4696], ["C", 0.5, 0.3333, 0.4696], ["C", 0.6667, 0.6667, 0.4696], ["C", 0.8333, 0.0, 0.4696], ["C", 0.6667, 0.1667, 0.4696], ["C", 0.8333, 0.5, 0.4696], ["C", 0.0, 0.8333, 0.4696], ["C", 0.0, 0.3333, 0.4696], ["Si", 0.1667, 0.6667, 0.4288], ["Si", 0.3333, 0.0, 0.4288], ["Si", 0.1667, 0.1667, 0.4288], ["Si", 0.3333, 0.5, 0.4288], ["Si", 0.5, 0.8333, 0.4288], ["Si", 0.5, 0.3333, 0.4288], ["Si", 0.6667, 0.6667, 0.4288], ["Si", 0.8333, 0.0, 0.4288], ["Si", 0.6667, 0.1667, 0.4288], ["Si", 0.8333, 0.5, 0.4288], ["Si", 0.0, 0.8333, 0.4288], ["Si", 0.0, 0.3333, 0.4288], ["C", 1.0, 0.5, 0.4154], ["C", 0.1667, 0.8333, 0.4154], ["C", 0.0, 0.0, 0.4154], ["C", 0.1667, 0.3333, 0.4154], ["C", 0.3333, 0.6667, 0.4154], ["C", 0.3333, 0.1667, 0.4154], ["C", 0.5, 0.5, 0.4154], ["C", 0.6667, 0.8333, 0.4154], ["C", 0.5, 1.0, 0.4154], ["C", 0.6667, 0.3333, 0.4154], ["C", 0.8333, 0.6667, 0.4154], ["C", 0.8333, 0.1667, 0.4154], ["Si", 1.0, 0.5, 0.3745], ["Si", 0.1667, 0.8333, 0.3745], ["Si", 0.0, 0.0, 0.3745], ["Si", 0.1667, 0.3333, 0.3745], ["Si", 0.3333, 0.6667, 0.3745], ["Si", 0.3333, 0.1667, 0.3745], ["Si", 0.5, 0.5, 0.3745], ["Si", 0.6667, 0.8333, 0.3745], ["Si", 0.5, 1.0, 0.3745], ["Si", 0.6667, 0.3333, 0.3745], ["Si", 0.8333, 0.6667, 0.3745], ["Si", 0.8333, 0.1667, 0.3745], ["C", 0.1667, 0.6667, 0.3608], ["C", 0.3333, 0.0, 0.3608], ["C", 0.1667, 0.1667, 0.3608], ["C", 0.3333, 0.5, 0.3608], ["C", 0.5, 0.8333, 0.3608], ["C", 0.5, 0.3333, 0.3608], ["C", 0.6667, 0.6667, 0.3608], ["C", 0.8333, 0.0, 0.3608], ["C", 0.6667, 0.1667, 0.3608], ["C", 0.8333, 0.5, 0.3608], ["C", 0.0, 0.8333, 0.3608], ["C", 0.0, 0.3333, 0.3608], ["H", 0.1667, 0.6667, 0.3377], ["H", 0.3333, 0.0, 0.3377], ["H", 0.1667, 0.1667, 0.3377], ["H", 0.3333, 0.5, 0.3377], ["H", 0.5, 0.8333, 0.3377], ["H", 0.5, 0.3333, 0.3377], ["H", 0.6667, 0.6667, 0.3377], ["H", 0.8333, 0.0, 0.3377], ["H", 0.6667, 0.1667, 0.3377], ["H", 0.8333, 0.5, 0.3377], ["H", 0.0, 0.8333, 0.3377], ["H", 0.0, 0.3333, 0.3377], ["Si", 0.0036, 0.492, 0.997], ["Si", 0.1668, 0.8279, 0.0005], ["Si", 0.0023, 0.9991, 0.0023], ["Si", 0.1644, 0.33, 0.0003], ["Si", 0.3333, 0.6662, 0.0002], ["Si", 0.3312, 0.1649, 0.0013], ["Si", 0.5007, 0.5056, 0.0002], ["Si", 0.6682, 0.8339, 0.0007], ["Si", 0.5002, 0.9987, 0.0004], ["Si", 0.6632, 0.3287, 0.9985], ["Si", 0.8356, 0.6737, 0.9974], ["Si", 0.8341, 0.1663, 0.0013], ["C", 0.1655, 0.6618, 0.0133], ["C", 0.3329, 0.9983, 0.0137], ["C", 0.1682, 0.1667, 0.0143], ["C", 0.3313, 0.4987, 0.0133], ["C", 0.5004, 0.8329, 0.0136], ["C", 0.4997, 0.3349, 0.0125], ["C", 0.6692, 0.6679, 0.0138], ["C", 0.8338, 0.9993, 0.0142], ["C", 0.6661, 0.1658, 0.0136], ["C", 0.8341, 0.4999, 0.0092], ["C", 0.0023, 0.8313, 0.0139], ["C", 0.0, 0.3306, 0.0146], ["Si", 0.1659, 0.6649, 0.054], ["Si", 0.333, 0.9994, 0.0544], ["Si", 0.1671, 0.1669, 0.0548], ["Si", 0.3324, 0.4997, 0.0542], ["Si", 0.5, 0.8333, 0.0544], ["Si", 0.5002, 0.334, 0.0539], ["Si", 0.6676, 0.6669, 0.0542], ["Si", 0.8331, 0.9997, 0.0547], ["Si", 0.6665, 0.1666, 0.0543], ["Si", 0.8336, 0.5002, 0.0526], ["Si", 0.0001, 0.8321, 0.0543], ["Si", 0.0002, 0.3333, 0.0545], ["C", 0.1667, 0.5, 0.0679], ["C", 0.3333, 0.8333, 0.0679], ["C", 0.1667, 1.0, 0.0679], ["C", 0.3333, 0.3333, 0.0679], ["C", 0.5, 0.6667, 0.0679], ["C", 0.5, 0.1667, 0.0679], ["C", 0.6667, 0.5, 0.0679], ["C", 0.8333, 0.8333, 0.0679], ["C", 0.6667, 1.0, 0.0679], ["C", 0.8333, 0.3333, 0.0679], ["C", 0.0, 0.6667, 0.0679], ["C", 0.0, 0.1667, 0.0679], ["Si", 0.1667, 0.5, 0.1088], ["Si", 0.3333, 0.8333, 0.1088], ["Si", 0.1667, 1.0, 0.1088], ["Si", 0.3333, 0.3333, 0.1088], ["Si", 0.5, 0.6667, 0.1088], ["Si", 0.5, 0.1667, 0.1088], ["Si", 0.6667, 0.5, 0.1088], ["Si", 0.8333, 0.8333, 0.1088], ["Si", 0.6667, 1.0, 0.1088], ["Si", 0.8333, 0.3333, 0.1088], ["Si", 0.0, 0.6667, 0.1088], ["Si", 0.0, 0.1667, 0.1088], ["C", 0.1667, 0.6667, 0.1224], ["C", 0.3333, 0.0, 0.1224], ["C", 0.1667, 0.1667, 0.1224], ["C", 0.3333, 0.5, 0.1224], ["C", 0.5, 0.8333, 0.1224], ["C", 0.5, 0.3333, 0.1224], ["C", 0.6667, 0.6667, 0.1224], ["C", 0.8333, 0.0, 0.1224], ["C", 0.6667, 0.1667, 0.1224], ["C", 0.8333, 0.5, 0.1224], ["C", 0.0, 0.8333, 0.1224], ["C", 0.0, 0.3333, 0.1224], ["Si", 0.1667, 0.6667, 0.1632], ["Si", 0.3333, 0.0, 0.1632], ["Si", 0.1667, 0.1667, 0.1632], ["Si", 0.3333, 0.5, 0.1632], ["Si", 0.5, 0.8333, 0.1632], ["Si", 0.5, 0.3333, 0.1632], ["Si", 0.6667, 0.6667, 0.1632], ["Si", 0.8333, 0.0, 0.1632], ["Si", 0.6667, 0.1667, 0.1632], ["Si", 0.8333, 0.5, 0.1632], ["Si", 0.0, 0.8333, 0.1632], ["Si", 0.0, 0.3333, 0.1632], ["C", 1.0, 0.5, 0.1767], ["C", 0.1667, 0.8333, 0.1767], ["C", 0.0, 0.0, 0.1767], ["C", 0.1667, 0.3333, 0.1767], ["C", 0.3333, 0.6667, 0.1767], ["C", 0.3333, 0.1667, 0.1767], ["C", 0.5, 0.5, 0.1767], ["C", 0.6667, 0.8333, 0.1767], ["C", 0.5, 1.0, 0.1767], ["C", 0.6667, 0.3333, 0.1767], ["C", 0.8333, 0.6667, 0.1767], ["C", 0.8333, 0.1667, 0.1767], ["Si", 1.0, 0.5, 0.2176], ["Si", 0.1667, 0.8333, 0.2176], ["Si", 0.0, 0.0, 0.2176], ["Si", 0.1667, 0.3333, 0.2176], ["Si", 0.3333, 0.6667, 0.2176], ["Si", 0.3333, 0.1667, 0.2176], ["Si", 0.5, 0.5, 0.2176], ["Si", 0.6667, 0.8333, 0.2176], ["Si", 0.5, 1.0, 0.2176], ["Si", 0.6667, 0.3333, 0.2176], ["Si", 0.8333, 0.6667, 0.2176], ["Si", 0.8333, 0.1667, 0.2176], ["C", 0.1667, 0.6667, 0.2312], ["C", 0.3333, 0.0, 0.2312], ["C", 0.1667, 0.1667, 0.2312], ["C", 0.3333, 0.5, 0.2312], ["C", 0.5, 0.8333, 0.2312], ["C", 0.5, 0.3333, 0.2312], ["C", 0.6667, 0.6667, 0.2312], ["C", 0.8333, 0.0, 0.2312], ["C", 0.6667, 0.1667, 0.2312], ["C", 0.8333, 0.5, 0.2312], ["C", 0.0, 0.8333, 0.2312], ["C", 0.0, 0.3333, 0.2312], ["H", 0.1667, 0.6667, 0.2543], ["H", 0.3333, 0.0, 0.2543], ["H", 0.1667, 0.1667, 0.2543], ["H", 0.3333, 0.5, 0.2543], ["H", 0.5, 0.8333, 0.2543], ["H", 0.5, 0.3333, 0.2543], ["H", 0.6667, 0.6667, 0.2543], ["H", 0.8333, 0.0, 0.2543], ["H", 0.6667, 0.1667, 0.2543], ["H", 0.8333, 0.5, 0.2543], ["H", 0.0, 0.8333, 0.2543], ["H", 0.0, 0.3333, 0.2543], ["O", 0.3314, 0.1573, 0.9648], ["O", 0.9141, 0.3562, 0.9132], ["O", 0.6689, 0.3076, 0.6281], ["O", 0.3641, 0.3212, 0.6756], ["Ta", 0.4665, 0.1445, 0.9421], ["O", 0.4942, 0.5044, 0.6281], ["O", 0.1676, 0.8617, 0.7757], ["O", 0.8881, 0.0509, 0.7882], ["Ta", 0.5632, 0.4332, 0.8868], ["Ta", 0.0006, 0.776, 0.6578], ["Ta", 0.9948, 0.2725, 0.9391], ["O", 0.0226, 0.8944, 0.7348], ["O", 0.7428, 0.635, 0.7462], ["Ge", 0.7036, 0.2736, 0.8431], ["Ta", 0.7579, 0.9939, 0.7566], ["O", 0.6105, 0.3637, 0.8502], ["O", 0.114, 0.3666, 0.7864], ["O", 0.7428, 0.2627, 0.6868], ["O", 0.2712, 0.9197, 0.8569], ["O", 0.6876, 0.1217, 0.7498], ["O", 0.4441, 0.0545, 0.807], ["O", 0.6702, 0.8358, 0.965], ["O", 0.7208, 0.2451, 0.806], ["O", 0.7987, 0.5902, 0.8071], ["Ge", 0.2098, 0.0116, 0.752], ["O", 0.1672, 0.1006, 0.8781], ["O", 0.7627, 0.4962, 0.9029], ["O", 0.7027, 0.7796, 0.916], ["O", 0.0164, 0.5133, 0.6258], ["O", 0.1765, 0.453, 0.8496], ["O", 0.6276, 0.2919, 0.9633], ["O", 0.4482, 0.8181, 0.8351], ["Ta", 0.9306, 0.5087, 0.8908], ["O", 0.8156, 0.1616, 0.6261], ["O", 0.7324, 0.8635, 0.727], ["O", 0.9481, 0.1309, 0.7332], ["O", 0.5159, 0.0059, 0.6268], ["O", 0.5035, 0.5349, 0.9657], ["O", 0.151, 0.312, 0.9649], ["Ta", 0.8499, 0.7733, 0.7173], ["O", 0.1345, 0.7102, 0.6738], ["O", 0.1358, 0.9634, 0.6721], ["Ge", 0.1161, 0.6815, 0.775], ["Ge", 0.5329, 0.7626, 0.8102], ["O", 0.3389, 0.9618, 0.919], ["O", 0.3262, 0.1544, 0.6285], ["O", 0.501, 0.2557, 0.9079], ["O", 0.8578, 0.8518, 0.6751], ["O", 0.8772, 0.3853, 0.8572], ["O", 0.3144, 0.6707, 0.6254], ["O", 0.6776, 0.8467, 0.6281], ["O", 0.6926, 0.7709, 0.8194], ["O", 0.9193, 0.0744, 0.9244], ["O", 0.1755, 0.8117, 0.9652], ["Ta", 0.5257, 0.6783, 0.9368], ["O", 0.218, 0.6266, 0.753], ["O", 0.2445, 0.1221, 0.7172], ["O", 0.1745, 0.1368, 0.7713], ["Ta", 0.8102, 0.7058, 0.8395], ["O", 0.0064, 0.9984, 0.9676], ["Ge", 0.07, 0.1732, 0.7952], ["Ta", 0.5713, 0.1663, 0.776], ["O", 0.8398, 0.1741, 0.9662], ["O", 0.7657, 0.0553, 0.6734], ["O", 0.0552, 0.1944, 0.6843], ["O", 0.9427, 0.5611, 0.7622], ["O", 0.3997, 0.0799, 0.7527], ["O", 0.4199, 0.749, 0.9153], ["Ta", 0.8808, 0.8833, 0.937], ["O", 0.4884, 0.5194, 0.9118], ["O", 0.1402, 0.6305, 0.8096], ["O", 0.143, 0.8278, 0.6261], ["O", 0.979, 0.9991, 0.6281], ["O", 0.3467, 0.6798, 0.9642], ["Ta", 0.0977, 0.9036, 0.8734], ["O", 0.6214, 0.3592, 0.7669], ["O", 0.9671, 0.3744, 0.7312], ["O", 0.2324, 0.3736, 0.7319], ["Ge", 0.2133, 0.5181, 0.8154], ["O", 0.3906, 0.5855, 0.8024], ["Ta", 0.1654, 0.5778, 0.6547], ["O", 0.1393, 0.324, 0.9043], ["Ge", 0.7718, 0.5312, 0.7717], ["O", 0.9663, 0.9011, 0.8449], ["O", 0.8945, 0.6609, 0.6923], ["O", 0.4727, 0.1015, 0.6742], ["Ge", 0.3455, 0.4362, 0.6513], ["O", 0.5998, 0.0985, 0.8586], ["Ge", 0.1321, 0.4396, 0.7488], ["Ta", 0.9101, 0.2537, 0.6975], ["O", 0.8428, 0.7135, 0.9627], ["O", 0.6759, 0.6275, 0.8677], ["Ge", 0.439, 0.9761, 0.8408], ["O", 0.1164, 0.6592, 0.908], ["O", 0.0059, 0.8613, 0.9101], ["O", 0.9589, 0.6801, 0.8629], ["O", 0.3847, 0.3761, 0.8645], ["Ge", 0.1291, 0.1952, 0.7181], ["Ta", 0.2702, 0.7739, 0.9337], ["Ta", 0.1898, 0.2896, 0.8686], ["O", 0.1877, 0.3564, 0.6285], ["Ge", 0.8251, 0.9603, 0.6503], ["O", 0.5906, 0.8719, 0.7787], ["Ta", 0.3181, 0.1277, 0.6687], ["Ta", 0.6582, 0.1559, 0.6515], ["O", 0.491, 0.9998, 0.9645], ["O", 0.3133, 0.5482, 0.6734], ["O", 0.854, 0.6801, 0.6285], ["O", 0.1075, 0.1925, 0.8306], ["O", 0.0211, 0.409, 0.6748], ["O", 0.022, 0.4678, 0.9629]]}, "definitions": "The barrier for holes is the channel's valence edge less the insulator's, and that for electrons is the insulator's conduction edge less the channel's. By our own rule, the glass's valence edge passes over one filled level for every 20 anions, which in oxides usually puts it 0.2 to 0.7 eV under the highest, and with nitrogen can put it further. Its conduction edge passes over up to as many empty levels that are spread over fewer than ten atoms.", "run_times": ["r²SCAN and HSE06 on the channel's crystal (8 atoms): 8 s on 16 vCPUs (Intel Xeon).", "melt, quench and vibrations of the glass with PET-MAD, 6 runs (99 atoms): 1,919 to 2,270 s each on 4 vCPUs (AMD EPYC).", "r²SCAN relaxation of the glass in the DFT code, 6 runs (99 atoms): 188 to 647 s each on 16 vCPUs (AMD EPYC, Intel Xeon).", "levels of the glass in the DFT code, once with HSE06 and twice with dielectric-dependent PBE0, 6 runs (99 atoms): 262 to 554 s each on 16 vCPUs (AMD EPYC, Intel Xeon).", "melt and quench of the insulator on the channel with PET-MAD, 10 runs (279 atoms): 1,323 to 2,116 s each on 16 vCPUs (AMD EPYC).", "r²SCAN relaxation of the stack in the DFT code, 10 runs (375 atoms): 191 to 733 s each on 16 vCPUs (AMD EPYC, Intel Xeon)."]}